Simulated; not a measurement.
{"formula": "Sr2FePdO6", "space_group": "R-3", "property": "shifts of the vibrations at Γ with pressure", "method": {"name": "harmonic modes at Γ, from force constants by displacements in r²SCAN+U, in cells with 2% less and more volume, with the shape and atoms relaxed, in the same magnetic order", "program": "The DFT code, with our own scripts for the modes and their slopes", "known_error": "In our only test on a metal, Sb, the slope was nearly twice the measured one, while in 14 insulators without moments, half of 62 measured slopes, all under 10 cm⁻¹ per GPa, were met within 0.4."}, "notes": ["A Grüneisen parameter is −d ln ν/d ln V, and a slope is that times the frequency over the bulk modulus, both at zero pressure and 0 K.", "In our tests, two codes' Grüneisen parameters differed by up to 0.15 for lines above 170 cm⁻¹, and mostly by up to 0.4 for those from 90 to 150, and none under 90 was compared. For a line near 90 cm⁻¹ that pressure softens fast, they were −5.9 and −4.4.", "The k-points can move a metal's low modes far: in our tests a denser mesh raised one by half in one metal, and made a large imaginary one real in another.", "The remaining notes are on the crystal's structure and ground state.", "r²SCAN+U can choose the wrong magnetic order, or give one to a crystal that really has none."], "caution": "Some of these results are doubtful; see the notes after them.", "structure": {"cell": {"a": 5.573, "c": 13.441}, "sites": [["Sr", "6c", 0, 0, 0.2501], ["Fe", "3a", 0, 0, 0], ["Pd", "3b", 0, 0, 0.5], ["O", "18f", 0.0013, 0.4569, 0.7493]], "relaxed_in": "r²SCAN+U (U = 2.5 eV on Fe)", "starting_structure": "a calculated one from the Alexandria database"}, "values": {"highest_mode_slope_cm-1_per_GPa": null, "highest_mode_gruneisen_parameter": null, "least_gruneisen_parameter_of_modes_from_50_cm-1": null, "modes": [{"frequency_cm-1": 58, "symmetry": "Eg", "allowed_in": "Raman", "gruneisen_parameter": 4.9, "slope_cm-1_per_GPa": 1.8, "kinetic_energy_and_motion": "O 93%"}, {"frequency_cm-1": 133, "symmetry": "Ag", "allowed_in": "Raman", "gruneisen_parameter": 2.6, "slope_cm-1_per_GPa": 2.2, "kinetic_energy_and_motion": "Sr 100%"}, {"frequency_cm-1": 136, "symmetry": "Au", "allowed_in": "infrared", "gruneisen_parameter": 3.4, "slope_cm-1_per_GPa": 2.9, "kinetic_energy_and_motion": "Sr 59%, O 20%, Pd 17%"}, {"frequency_cm-1": 158, "symmetry": "Eg", "allowed_in": "Raman", "gruneisen_parameter": 1.8, "slope_cm-1_per_GPa": 1.9, "kinetic_energy_and_motion": "Sr 93%"}, {"frequency_cm-1": 159, "symmetry": "Eu", "allowed_in": "infrared", "gruneisen_parameter": 2.1, "slope_cm-1_per_GPa": 2.2, "kinetic_energy_and_motion": "Sr 56%, Pd 20%, O 15%"}, {"frequency_cm-1": 185, "symmetry": "Ag", "allowed_in": "Raman", "gruneisen_parameter": 2.29, "slope_cm-1_per_GPa": 2.7, "kinetic_energy_and_motion": "O 100%"}, {"frequency_cm-1": 231, "symmetry": "Eu", "allowed_in": "infrared", "gruneisen_parameter": 1.41, "slope_cm-1_per_GPa": 2.1, "kinetic_energy_and_motion": "O 67%, Fe 32%"}, {"frequency_cm-1": 238, "symmetry": "Au", "allowed_in": "infrared", "gruneisen_parameter": 2.03, "slope_cm-1_per_GPa": 3.1, "kinetic_energy_and_motion": "Fe 63%, O 35%"}, {"frequency_cm-1": 257, "symmetry": "Eu", "allowed_in": "infrared", "gruneisen_parameter": 2.1, "slope_cm-1_per_GPa": 3.5, "kinetic_energy_and_motion": "O 55%, Fe 36%"}, {"frequency_cm-1": 306, "symmetry": "Au", "allowed_in": "infrared", "gruneisen_parameter": 1.14, "slope_cm-1_per_GPa": 2.2, "kinetic_energy_and_motion": "O 76%, Pd 18%"}, {"frequency_cm-1": 328, "symmetry": "Au", "allowed_in": "infrared", "gruneisen_parameter": 1.22, "slope_cm-1_per_GPa": 2.6, "kinetic_energy_and_motion": "O 55%, Pd 30%"}, {"frequency_cm-1": 339, "symmetry": "Ag", "allowed_in": "Raman", "gruneisen_parameter": 0.55, "slope_cm-1_per_GPa": 1.2, "kinetic_energy_and_motion": "O 100%"}, {"frequency_cm-1": 344, "symmetry": "Eu", "allowed_in": "infrared", "gruneisen_parameter": 1.07, "slope_cm-1_per_GPa": 2.4, "kinetic_energy_and_motion": "O 49%, Pd 39%"}, {"frequency_cm-1": 372, "symmetry": "Eg", "allowed_in": "Raman", "gruneisen_parameter": 1.11, "slope_cm-1_per_GPa": 2.6, "kinetic_energy_and_motion": "O 100%"}, {"frequency_cm-1": 514, "symmetry": "Eg", "allowed_in": "Raman", "gruneisen_parameter": 2.15, "slope_cm-1_per_GPa": 7.1, "kinetic_energy_and_motion": "O 100%; stretches Pd–O and Fe–O"}, {"frequency_cm-1": 547, "symmetry": "Au", "allowed_in": "infrared", "gruneisen_parameter": 2.17, "slope_cm-1_per_GPa": 7.6, "kinetic_energy_and_motion": "O 91%; stretches Pd–O and Fe–O"}, {"frequency_cm-1": 566, "symmetry": "Eu", "allowed_in": "infrared", "gruneisen_parameter": 2.11, "slope_cm-1_per_GPa": 7.7, "kinetic_energy_and_motion": "O 92%; stretches Pd–O and Fe–O"}, {"frequency_cm-1": 613, "symmetry": "Ag", "allowed_in": "Raman", "gruneisen_parameter": null, "slope_cm-1_per_GPa": null, "kinetic_energy_and_motion": "O 100%; stretches Pd–O and Fe–O"}], "bulk_modulus_GPa": 156, "percent_change_of_axes_for_1_percent_of_volume": {"a": 0.3, "c": 0.39}}, "ground_state": {"method": "r²SCAN+U", "program": "dft", "energy_above_hull_meV_per_atom": 37, "magnetic_order": "ferrimagnetic"}, "notes_on_the_results": {"notes": ["The line at 613 cm⁻¹ moves too unevenly on the two sides to have a single slope. Squeezing and stretching give Grüneisen parameters of 0.39 and 0.81. Any other figure for such a line is the mean of the two sides', and counts as no value.", "If it's really a metal, free electrons largely hide the infrared lines.", "A separate calculation of its harmonic spectrum, by frozen waves, found no imaginary mode at its own wavevectors.", "The remaining notes are on the crystal's structure and ground state.", "In its magnetic order, a distortion shifts atoms by up to 0.02 Å, which is averaged out in the structure that is given.", "The crystal comes out as a metal with its U, which suits insulators: a U favours moments, and an order of charges or orbitals that would open a gap can be missed."]}, "run_times": {"this_property": ["r²SCAN+U relaxation in a fixed cell, 5 runs (20 atoms, 392 k-points, spin-polarised): from 48 s (2 steps) to 1.9 min (4 steps) on 16 vCPUs, summing to 5.8 min.", "r²SCAN+U finite-difference Γ-point phonons with their ground state, 3 runs (20 atoms, 392 k-points, spin-polarised): 42 to 56 min each on 16 vCPUs (Intel Xeon), summing to 2.5 h.", "Together these used 41 vCPU-hours."]}}